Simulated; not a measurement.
{"formula": "BaMo(AsO4)2", "space_group": "P-3", "property": "relaxed structure and formation energy", "method": {"name": "r²SCAN+U (U = 2.7 eV on Mo)", "program": "dft", "known_error": "On oxides and halides with a U in our tests, it missed measured formation enthalpies by 0.03 eV per atom and volumes by 1% on average. Its competing phases and elements may have used any of our builds. Put on one zero, their energies agreed within 0.13 meV per atom in nine of ten, but about one magnetic run in fifty ended in another state."}, "notes": ["A learned potential took the relaxation's first steps, and DFT finished it. No distortion of lower symmetry was looked for, except any that an order of spins or orbitals brings, so the crystal may be unstable against one.", "The hull is built from a list of measured and predicted phases of these elements, in the same method. Most of those were relaxed by a learned potential and then loosely by DFT, which in a few left the potential's cell as it was.", "The energies of the metals with a U, and of O₂, F₂ and Cl₂, each have a shift that is fitted to measured formation enthalpies.", "A label such as O1 counts that element's sites, in the structure's order.", "The formation energy is relative to bcc Ba, Mo's fitted energy, black As (not its usual form) and O₂'s fitted energy.", "Our list of phases has no other structure of this formula, so none was compared.", "Its gap is called direct or indirect in the zone of the magnetic cell, which is twice as large as the crystal's primitive cell and folds its bands.", "The gap in r²SCAN+U may be too narrow, but a U on Mo or W can also open a gap in a crystal that is really a metal.", "r²SCAN+U can choose the wrong magnetic order, or give one to a crystal that really has none."], "caution": "Some of these results are doubtful; see the notes after them.", "values": {"formation_energy_eV_per_atom": -2.008, "energy_above_hull_meV_per_atom": 16, "band_gap_eV": 1.9, "gap_is_direct": false, "least_direct_gap_eV": 1.92, "density_g_per_cm3": 4.86, "volume_Å3_per_atom": 14.57, "magnetic_order": "antiferromagnetic", "kind_of_order_is_decided_in_this_method": true, "net_moment_μB_per_formula_unit": 0.0, "dimensions_of_bonding": 3, "is_polar": false, "nearest_neighbours_Å": {"As–O": 1.66, "Mo–O": 2.02, "Ba–O": 2.96}, "neighbours": {"Ba": "12 O (6 at 2.96 and 6 at 3.13 Å) [distorted BaO₁₂ cuboctahedron]", "Mo": "6 O at 2.02 Å [MoO₆ octahedron, angles 85 to 95°]", "As": "4 O (1 at 1.66 and 3 at 1.70 Å) [AsO₄ tetrahedron]", "O1": "1 As at 1.66 Å and 3 Ba at 2.96 Å", "O2": "1 As at 1.70 Å, 1 Mo at 2.02 Å (As–O–Mo 133°) and 1 Ba at 3.13 Å"}, "shortest_distances_of_other_pairs_Å": {"Ba–Mo": 3.96}, "lowest_mixture_of_other_formulas": [{"formula": "BaAs2O6", "space_group": "P6_3/mcm", "share_of_atoms": 0.75, "formation_energy_eV_per_atom": -2.014, "structure_is_by_analogy": true}, {"formula": "MoO2", "space_group": "P4_2/mnm", "share_of_atoms": 0.25, "formation_energy_eV_per_atom": -2.052, "structure_is_from": "the Materials Project"}], "energy_above_that_mixture_meV_per_atom": 16}, "structure": {"cell": {"a": 5.048, "c": 7.921}, "sites": [["Ba", "1a", 0, 0, 0], ["Mo", "1b", 0, 0, 0.5], ["As", "2d", "1/3", "2/3", 0.2746], ["O", "2d", "1/3", "2/3", 0.0649], ["O", "6g", 0.034, 0.3289, 0.3407]], "relaxed_in": "r²SCAN+U (U = 2.7 eV on Mo)", "before_relaxation": {"source": "a calculated one from the Alexandria database", "space_group": "P-3", "cell": {"a": 5.156, "c": 8.071}, "sites": [["Ba", "1a", 0, 0, 0], ["Mo", "1b", 0, 0, 0.5], ["As", "2d", "1/3", "2/3", 0.2753], ["O", "2d", "1/3", "2/3", 0.0657], ["O", "6g", 0.0365, 0.3273, 0.3404]]}}, "notes_on_the_results": {"notes": ["Through its 12 O, Ba shares faces with 2 Mo, and edges with 6 Ba and 6 As. Through its 6 O, Mo shares faces with 2 Ba, and corners with 6 As. Through its 4 O, As shares edges with 3 Ba, and corners with 3 Mo.", "Occupations of the d shells' natural orbitals, out of 1 for each spin, with U = 2.7 eV on Mo: Mo, majority 0.97 × 2, 0.34 × 2, 0.27 and minority 0.31 × 2, 0.21, 0.13 × 2.", "The electrons with a U may settle in several states, and this is the lowest that a search found in this cell."]}, "run_times": {"relaxation_and_ground_state": ["The learned potential PET-MAD, first guess at the structure, which DFT may not use (12 atoms): 12 s on 4 vCPUs (Intel Xeon).", "r²SCAN+U single point, 7 runs (spin-polarised): from 12 s (12 atoms, 75 k-points) to 20 s (24 atoms, 16 k-points, light settings) on 4 vCPUs (AMD EPYC), summing to 1.8 min.", "r²SCAN+U single point, 4 runs (spin-polarised): from 10 s (24 atoms, 36 k-points, light settings) to 34 s (24 atoms, 144 k-points) on 16 vCPUs (AMD EPYC), summing to 71 s.", "r²SCAN+U search for the lowest filling of the orbitals, 2 runs (spin-polarised, light settings): 18 s (24 atoms, 12 k-points) and 36 s (12 atoms, 18 k-points) on 4 vCPUs (AMD EPYC).", "r²SCAN+U relaxation (12 atoms, 75 k-points, spin-polarised, 7 steps): 11 s on 16 vCPUs (AMD EPYC).", "r²SCAN+U single point (12 atoms, 75 k-points, light settings): 6 s on 4 vCPUs (AMD EPYC).", "r²SCAN+U single point with band energies, 2 runs (24 atoms, 144 k-points, spin-polarised): 53 s (bands at 60 k-points) and 59 s (bands at 116 k-points) on 16 vCPUs (AMD EPYC).", "Together these used 64 vCPU-minutes."]}}